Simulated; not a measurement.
{"formula": "PrAlH6", "space_group": "R-3m", "property": "lattice thermal conductivity", "of": {"temperature_K": 300}, "method": {"name": "harmonic phonons by finite displacements in r²SCAN", "program": "Our DFT code for the forces and phonopy 4.13 for the interpolation, with our own scripts for the force constants and sums", "known_error": "In our tests of r²SCAN, 11 of 136 crystals with a measured structure had an imaginary mode, and in 7 crystals whose lowest mode was at 20i to 73i cm⁻¹, VASP's lay within 9 cm⁻¹ of it."}, "notes": ["Our tests of these vibrations against measurement had no crystal with a partly filled 4f shell in the core.", "The remaining notes are on the crystal's structure and ground state.", "Pr is calculated as trivalent, with its 4f electrons held in the core, so their moment and levels are left out. Its PAW file is pslibrary's, regenerated with an added f projector that was set by agreement with VASP.", "The gap in r²SCAN is usually too narrow, but the 4f levels that are left out, above all Pr's and Tb's, can really lie inside a wide gap, and make the real one narrower still."], "caution": "Some of these results are doubtful; see the notes after them.", "values": {"conductivity_W_per_m_K": null}, "structure": {"cell": {"a": 6.474, "c": 6.234}, "sites": [["Pr", "3a", 0, 0, 0], ["Al", "3b", 0, 0, 0.5], ["H", "18h", 0.1186, 0.8814, 0.6747]], "relaxed_in": "r²SCAN", "starting_structure": "a calculated one from the Materials Project"}, "ground_state": {"method": "r²SCAN", "program": "our DFT code", "energy_above_hull_meV_per_atom": 0, "magnetic_order_without_4f_moments": "none"}, "notes_on_the_results": {"notes": ["No conductivity was calculated, since the Boltzmann equation needs every phonon to be real.", "There are imaginary modes at 1 of the 13 wavevectors that were calculated. The lowest calculated mode is 137i cm⁻¹ at Γ. It has 100% of its kinetic energy on H, and moves the atoms mostly perpendicular to c. H moves furthest. So the crystal would distort at 0 K, unless zero-point motion prevents it. Heat can make such a structure stable, which harmonic phonons can't show."]}, "run_times": {"this_property": ["Our DFT code, r²SCAN single point, 9 runs (8 atoms, 8×8×8 k-mesh): 7 to 19 s each on 4 vCPUs (AMD EPYC), summing to 2.2 min.", "Our DFT code, r²SCAN single point, 84 runs: from 9 s (16 atoms, 256 k-points) to 27 s (32 atoms, 128 k-points) on 16 vCPUs, summing to 22 min.", "Our DFT code, r²SCAN DFPT permittivity and Born charges with their ground state (8 atoms, 128 k-points, 128-point k-mesh for the field's response in a reduced basis, 768-point k-mesh for the sum of the electric susceptibility): 27 s on 4 vCPUs (AMD EPYC).", "phonopy, phonon spectrum and thermal properties from given force constants (8 atoms): 4 s on 4 vCPUs (AMD EPYC).", "phonopy, phonon density of states from given force constants (8 atoms): 3 s on 4 vCPUs (AMD EPYC).", "Together these used 6.0 vCPU-hours."]}}